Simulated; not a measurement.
{"formula": "Co2Ir", "space_group": "P6/mmm", "property": "orbital make-up of the electronic states", "method": {"name": "r²SCAN, with Löwdin's projections of the states", "program": "our DFT code", "known_error": "In our tests on 61 crystals, our DFT code and VASP agreed within 0.05 eV on a centre and 1 point on a share nine times in ten, but another choice of orbitals often changes a share by 10 to 60% of itself, and typically moves a centre by 0.1 eV, or by 0.3 for an early metal's d and 0.7 for a metal's p."}, "notes": ["Our DFT code projects the states on free atoms' orbitals, made orthogonal by Löwdin's method, and our own script averages over energy, so counts and shares are approximate.", "A shell's centre is the mean energy of the middle 80% of its filled states, over all its element's atoms, and its marks are the means around their 10% and 90% points. Its count includes its share of the bonds, so a formally empty shell has one too.", "Energies are from the Fermi level, and states are counted down to −12 eV. A shell may have gaps between its marks, so its centre is a mean and needn't be a level. Weight in a distant band can pull a mark far out, and the centre too.", "Densities of states are of both spins, and are converged to about 5%, except beside narrow peaks and in dips. Those at the Fermi level are averaged over about 0.1 eV, so beside a steep edge they take in its tail.", "The rest of the states lies in shells that aren't named, such as most elements' outer s, or in no orbital, as between the atoms. Most metals' empty p shells aren't projected on, so their neighbours' counts and shares take in part of that weight.", "These states are calculated without spin–orbit coupling, which would split Ir 5d.", "The remaining notes are on the crystal's structure and ground state.", "r²SCAN puts the magnetic metals Cr, Fe and Co too low in energy beside many of their compounds, so one that has been made can seem unstable, most of all where that element is among its competing phases.", "The magnetic orders were compared without spin–orbit coupling, which is strong on Ir, and can change which is lowest.", "r²SCAN can give a metal moments that are too large, or that the real one lacks, and can choose the wrong order."], "caution": "The crystal's structure or ground state is in some doubt; see the notes after the results.", "values": {"filled_shells": {"Co 3d": {"electrons_per_atom": 7.7, "centre_eV": -2.91, "lower_mark_eV": -5.2, "upper_mark_eV": -0.9}, "Ir 5d": {"electrons_per_atom": 8.1, "centre_eV": -3.31, "lower_mark_eV": -5.9, "upper_mark_eV": -0.7}}, "states_at_the_fermi_level_per_eV_per_atom": 0.61, "mean_states_per_eV_per_atom_in_ranges_from_the_fermi_level": {"−1.5 to 0 eV": 1.28, "−0.3 to 0 eV": 0.64, "0 to 0.3 eV": 0.64, "0 to 1.5 eV": 1.01}, "shares_at_the_fermi_level_percent": {"Co 3d": 60, "Ir 5d": 30, "the rest": 11}, "states_at_the_fermi_level_per_eV_per_atom_of_its_element": {"Co 3d": 0.54, "Ir 5d": 0.54}}, "structure": {"cell": {"a": 4.048, "c": 2.585}, "sites": [["Co", "2c", "1/3", "2/3", 0], ["Ir", "1b", 0, 0, 0.5]], "relaxed_in": "r²SCAN", "starting_structure": "a calculated one from the Alexandria database"}, "ground_state": {"method": "r²SCAN", "program": "our DFT code", "energy_above_hull_meV_per_atom": 44, "magnetic_order": "ferromagnetic"}, "notes_on_the_results": {"notes": ["Within 1.5 eV of the Fermi level the density of states, per eV and atom and averaged over about 0.1 eV, is highest (2.06) at −0.85 eV. Within 1.5 eV of the Fermi level it is lowest (0.61) at −0.05 eV.", "The remaining notes are on the crystal's structure and ground state.", "Another structure of this formula, one from Alexandria in space group Cm, lies 22 meV per atom below the crystal.", "Spin–orbit coupling takes the ground state's density of states at the Fermi level from 0.61 to 0.74 per eV per atom."]}, "run_times": {"this_property": ["Our DFT code, r²SCAN single point with density of states (3 atoms, 1,400 k-points, 9,025-point k-mesh for the density of states, spin-polarised): 42 s on 4 vCPUs (Intel Xeon)."]}}